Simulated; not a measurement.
{"formula": "Ni8Zn", "space_group": "I4/mmm", "property": "relaxed structure and formation energy", "method": {"name": "r²SCAN", "program": "dft", "known_error": "On magnetic metals in our tests, it missed measured formation enthalpies by 0.08 eV per atom and volumes by 2% on average. Its competing phases and elements may have used any of our builds. Put on one zero, their energies agreed within 0.13 meV per atom in nine of ten, but about one magnetic run in fifty ended in another state."}, "notes": ["A learned potential took the relaxation's first steps, and DFT finished it. No distortion of lower symmetry was looked for, except any that an order of spins or orbitals brings, so the crystal may be unstable against one.", "The hull is built from a list of measured and predicted phases of these elements, in the same method. Most of those were relaxed by a learned potential and then loosely by DFT, which in a few left the potential's cell as it was.", "In our tests the cohesive energies of 22 transition metals missed by 0.4 eV per atom on average, and a compound carries its elements' errors in proportion.", "The states at the Fermi level are averaged over about 0.1 eV.", "A label such as Ni1 counts that element's sites, in the structure's order.", "The formation energy is relative to ferromagnetic fcc Ni and hcp Zn.", "Our list of phases has no other structure of this formula, so none was compared.", "r²SCAN can give a metal moments that are too large, or that the real one lacks, and can choose the wrong order."], "structure": {"cell": {"a": 7.424, "c": 3.497}, "sites": [["Ni", "8h", 0.3311, 0.3311, 0], ["Ni", "8i", 0.3354, 0, 0], ["Zn", "2a", 0, 0, 0]], "relaxed_in": "r²SCAN", "before_relaxation": {"source": "a calculated one from the Alexandria database", "space_group": "I4/mmm", "cell": {"a": 7.51, "c": 3.544}, "sites": [["Ni", "8h", 0.3307, 0.3307, 0], ["Ni", "8i", 0.3357, 0, 0], ["Zn", "2a", 0, 0, 0]]}}, "values": {"formation_energy_eV_per_atom": -0.035, "energy_above_hull_meV_per_atom": 22, "cohesive_energy_eV_per_atom": 4.33, "band_gap_eV": 0.0, "states_at_fermi_level_per_eV_per_atom": 1.1, "unenhanced_sommerfeld_coefficient_mJ_per_K2_per_mol_of_atoms": 2.58, "density_g_per_cm3": 9.22, "volume_Å3_per_atom": 10.71, "magnetic_order": "ferromagnetic", "kind_of_order_is_decided_in_this_method": true, "net_moment_μB_per_formula_unit": 4.71, "dimensions_of_bonding": 3, "is_polar": false, "nearest_neighbours_Å": {"Ni–Ni": 2.44, "Ni–Zn": 2.49}, "neighbours": {"Ni1": "10 Ni at 2.44 to 2.51 Å and 2 Zn at 2.49 Å [cuboctahedron]", "Ni2": "11 Ni (1 at 2.44, 6 at 2.46 and 4 at 2.48 Å) and 1 Zn at 2.49 Å [cuboctahedron]", "Zn": "12 Ni at 2.49 Å [cuboctahedron]"}, "shortest_distances_of_other_pairs_Å": {"Zn–Zn": 3.5}, "lowest_mixture_of_other_formulas": [{"formula": "Ni", "share_of_atoms": 0.778}, {"formula": "NiZn", "space_group": "P4/mmm", "share_of_atoms": 0.222, "formation_energy_eV_per_atom": -0.254, "structure_is_from": "the Materials Project"}], "energy_above_that_mixture_meV_per_atom": 22}, "notes_on_the_results": {"notes": ["The relaxed crystal is itself among the listed phases, one from Alexandria."]}, "run_times": {"relaxation_and_ground_state": ["The learned potential PET-OMat, first guess at the structure, which DFT may not use (9 atoms): 8 s on 4 vCPUs (Intel Xeon).", "r²SCAN single point, 5 runs (9 atoms): from 9 s (81 k-points, spin-polarised) to 48 s (1,029 k-points, spin-polarised) on 4 vCPUs (Intel Xeon), summing to 2.0 min.", "r²SCAN single point, 6 runs (spin-polarised, light settings): from 13 s (9 atoms, 648 k-points) to 32 s (18 atoms, 324 k-points) on 16 vCPUs, summing to 1.9 min.", "r²SCAN relaxation, 3 runs (spin-polarised): from 15 s (9 atoms, 375 k-points, 6 steps) to 89 s (18 atoms, 192 k-points, 5 steps) on 16 vCPUs (Intel Xeon), summing to 2.0 min.", "r²SCAN single point (9 atoms, 648 k-points, spin-polarised, light settings): 2.1 min on 4 vCPUs (Intel Xeon).", "r²SCAN single point, 3 runs (spin-polarised): from 2.0 min to 4.0 min (both of those: 9 atoms, 648 k-points, light settings) on 16 vCPUs (Intel Xeon), summing to 8.4 min.", "r²SCAN single point with band energies (9 atoms, 1,029 k-points, bands at 229 k-points, spin-polarised): 40 s on 16 vCPUs (Intel Xeon).", "Together these used 3.7 vCPU-hours."]}}